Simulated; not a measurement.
{"formula": "Ce2O3", "space_group": "Ia-3", "property": "orbital make-up of the electronic states", "method": {"name": "r²SCAN+U (U = 1 eV on Ce), with Löwdin's projections of the states", "program": "dft", "known_error": "We haven't tested it with a U on an f shell, and without a U another choice of orbitals often changes a share by 10 to 60% of itself, and typically moves a centre by 0.1 eV, or by 0.3 for an early metal's d and 0.7 for a metal's p."}, "notes": ["The DFT code projects the states on free atoms' orbitals, made orthogonal by Löwdin's method, and our own script averages over energy, so counts and shares are approximate.", "A shell's centre is the mean energy of the middle 80% of its filled states, over all its element's atoms, and its marks are the means around their 10% and 90% points. Its count includes its share of the bonds, so a formally empty shell has one too.", "What a shell has below the lowest energy that is counted, as in the 2s bands of N, O and F, is left out, so its count can be short.", "Energies are from the valence-band top, and states are counted down to −12 eV. A shell may have gaps between its marks, so its centre is a mean and needn't be a level. Weight in a distant band can pull a mark far out, and the centre too.", "The U lowers the filled states of the shell that it acts on and raises the empty ones, so these figures depend on its size.", "The shares of the highest filled and the lowest empty state are means over any states that are degenerate with them. Those within 0.3 eV can differ, since a flatter band nearby can outweigh that state.", "The d shell of Ce is wide enough to take in part of the neighbours' states, so its weight in the filled states can be too high.", "These states are calculated without spin–orbit coupling, which would split Ce 4f.", "The remaining notes are on the crystal's structure and ground state.", "In our tests on UO₂, CeO₂ and CeF₃, the gap in r²SCAN+U was about 1 to 3 eV too narrow (against the measured gaps in Chen and Kaltsoyannis, J. Phys. Chem. C 126, 11426, 2022; Lukens et al., Chemical Science, 2023; and Itoh et al., Journal of Luminescence, 2009).", "r²SCAN+U can choose the wrong magnetic order, or give one to a crystal that really has none."], "caution": "Some of these results are doubtful; see the notes after them.", "values": {"filled_shells": {"Ce 5d": {"electrons_per_atom": 1.2, "centre_eV": -4.7, "lower_mark_eV": -5.3, "upper_mark_eV": -3.7}, "Ce 4f": {"electrons_per_atom": 1.2, "centre_eV": -0.48, "lower_mark_eV": -3.8, "upper_mark_eV": 0.0}, "O 2p": {"electrons_per_atom": 4.8, "centre_eV": -4.22, "lower_mark_eV": -5.2, "upper_mark_eV": -3.4}}, "shares_within_0.3_eV_of_the_valence_band_top_percent": {"Ce 4f": 98, "Ce 5d": 1, "O 2p": 1}, "shares_within_0.3_eV_of_the_conduction_band_bottom_percent": {"Ce 4f": 29, "Ce 5d": 24, "O 2p": 6, "the rest": 41}, "shares_of_the_highest_filled_state_percent": {"Ce 4f": 99, "O 2p": 1}, "shares_of_the_lowest_empty_state_percent": {"Ce 4f": 24, "Ce 5d": 20, "O 2p": 4, "the rest": 52}, "other_spins_edge_below_the_valence_band_top_eV": 3.09, "other_spins_edge_above_the_conduction_band_bottom_eV": 0.21, "top_and_bottom_have_opposite_spins": false}, "structure": {"cell": {"a": 11.23}, "sites": [["Ce", "8a", 0, 0, 0], ["Ce", "24d", 0.279, 0, 0.25], ["O", "48e", 0.101, 0.1394, 0.6292]], "relaxed_in": "r²SCAN+U (U = 1 eV on Ce)", "starting_structure": "a calculated one from the Materials Project"}, "ground_state": {"method": "r²SCAN+U", "program": "dft", "energy_above_hull_meV_per_atom": 0, "magnetic_order": "ferromagnetic", "kind_of_order_is_decided_in_this_method": false}, "notes_on_the_results": {"notes": ["The rest of the states lies in shells that aren't named, such as most elements' outer s, or in no orbital, as between the atoms. At the conduction-band bottom it is so large that the named shells are a poor description. Most metals' empty p shells aren't projected on, so their neighbours' counts and shares take in part of that weight.", "The remaining notes are on the crystal's structure and ground state.", "The magnetic order is undecided, since the lowest states are too close to rank with confidence.", "The electrons with a U may settle in several states, and the search for others didn't end, so a lower one may have been missed."]}, "run_times": {"this_property": ["r²SCAN+U single point with density of states (40 atoms, 4×4×4 k-mesh, 7×7×7 k-mesh for the density of states, spin-polarised): 2.8 min on 16 vCPUs (AMD EPYC)."]}}